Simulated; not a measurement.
{"material": "LaPb₃ on Ge(001)", "family": "metallic compounds on silicon and germanium", "design": {"semiconductor": "Ge", "face": "(001)", "contact": "LaPb3"}, "name": "LaPb₃ on Ge(001)", "semiconductor": "Ge", "semiconductor_face": "(001)", "contact": "LaPb3", "contact_structure": "relaxed from COD 1538830", "contact_space_group": "Pm-3m", "spin": "none, so any magnetic order is left out", "terminating_element": null, "segregated_element": null, "method": "Periodic cells of alternating semiconductor and contact, each with two interfaces and its own orientation of the contact, which takes the strain. The learned potential PET-MAD chose each cell's endings and arrangement. Our DFT code then relaxed all but the semiconductor's middle in r²SCAN (PAW, 480 eV). A barrier joins r²SCAN's Fermi level to the bulk's HSE06 band edges through the electrostatic potential in that middle, with spin–orbit coupling in the valence edge. It and the interface energy are means of the cell's two interfaces. The interface energy is against the bulk semiconductor and the strained contact, whose strain energy is the learned potential's, at the chemical potentials given, which are in the middle of any range that is left free, and against the pure element for any added atoms. That with no reservoir has each cell at the potentials that favour it least, of those that the two crystals allow. A relaxation has settled once its forces are under 0.12 eV/Å and the next step promises under 0.03 eV, or once they are under 0.35 eV/Å and two steps have gained under 0.03 eV.", "check_against_measurements": {"summary": "This method failed its comparison with measurements on such contacts. Against published barriers of 12 compound contacts on Si and Ge, half of them sputtered nitrides and most with one reading, it was 0.30 eV off (root mean square). The difference between two contacts was 0.36 eV off, which is worse than the 0.26 eV of predicting none, and had the right sign in only 7 of 18 pairs that differ by 0.2 eV or more. Three of the nitrides, including the worst miss, had an amorphous layer at the interface, which the calculation lacks, but it fails without them too. SiGe and interface energies are unchecked. So these values are this method's, and aren't known to be a real contact's.", "properties": {}}, "known_limit": "In the comparison with measurements, six of the seven contacts on Ge whose electron barriers were calculated under 0.35 eV measure 0.49 to 0.60 eV. So a low calculated electron barrier on Ge, or a high one for holes, is probably not a real contact's.", "notes": ["with one cell, the barrier is that of the arrangement found, and another search could give a different one", "every interface is clean and at 0 K; the search lets the outer 3 to 4 Å of each crystal mix, which for a reactive metal can take up most or all of the contact, as that may be only 11 Å thick", "the search is short and can miss the lowest arrangement, and the barriers have no image lowering or band bending", "the k-mesh is shifted to leave out the zone's centre, so states at a band's very edge aren't sampled; a negative barrier means that the Fermi level lies in the band, and its size is rough", "VASP supplied the band edges' small steps from the k-mesh to the true extrema, and the spin–orbit shift"], "caution": "Some of these results are doubtful; see the notes after them.", "electron_barrier_eV": 0.2, "hole_barrier_eV": 0.45, "hse06_band_gap_eV": 0.65, "interface_energy_J_per_m2": 0.27, "interface_energy_with_no_reservoir_J_per_m2": 0.82, "values_are": "means over the cells", "cells_without_a_result": 0, "barrier_standard_error_eV": 0.14, "barrier_standard_error_is": "from the 0.14 eV by which such a contact's cells usually scatter", "chemical_potentials_against_the_elements_eV": {"Ge": 0.0, "La": -1.1, "Pb": -0.37}, "cells": [{"contact_face": "(110)", "contact_strains_percent": [-0.7, -6.3], "area_angstrom2": 96.6, "formula": "Ge96La16Pb30", "electron_barrier_eV": 0.2, "hole_barrier_eV": 0.45, "interface_energy_J_per_m2": 0.27, "k_mesh": [4, 2, 1], "largest_force_eV_per_angstrom": 0.07, "relaxation_settled": true, "thickest_mixed_layer_angstrom": 0.0, "contact_atoms": 46, "contact_atoms_over_3.6_angstrom_from_the_semiconductors": 30, "structure_from_the_learned_potential": {"lattice_angstrom": [[8.027, 0.0, 0.0], [0.0, 12.04, 0.0], [-1.986, -1.994, 37.261]], "species": ["Pb", "Pb", "Pb", "Pb", "Pb", "Pb", "Pb", "La", "La", "Pb", "Pb", "La", "La", "La", "Ge", "Ge", "Ge", "Ge", "Ge", "Ge", "Ge", "Ge", "Ge", "Ge", "Ge", "Ge", "Ge", "Ge", "Ge", "Ge", "Ge", "Ge", "Ge", "Ge", "Ge", "Ge", "Ge", "Ge", "Ge", "Ge", "Ge", "Ge", "Ge", "Ge", "Ge", "Ge", "Ge", "Ge", "Ge", "Ge", "Ge", "Ge", "Ge", "Ge", "Ge", "Ge", "Ge", "Ge", "Ge", "Ge", "Ge", "Ge", "Ge", "Ge", "Ge", "Ge", "Ge", "Ge", "Ge", "Ge", "Ge", "Ge", "Ge", "Ge", "Ge", "Ge", "Ge", "Ge", "Ge", "Ge", "Ge", "Ge", "Ge", "Ge", "Ge", "Ge", "Ge", "Ge", "Ge", "Ge", "Ge", "Ge", "Ge", "Ge", "Ge", "Ge", "Ge", "Ge", "Ge", "Ge", "Ge", "Ge", "Ge", "Ge", "Ge", "Ge", "Ge", "Ge", "Ge", "Ge", "La", "La", "La", "Pb", "Pb", "La", "La", "Pb", "Pb", "Pb", "Pb", "Pb", "Pb", "Pb", "La", "La", "La", "Pb", "Pb", "Pb", "Pb", "Pb", "Pb", "Pb", "Pb", "Pb", "La", "La", "La", "Pb", "Pb", "Pb"], "cartesian_positions_angstrom": [[4.719, 11.09, -14.448], [7.595, 1.279, -14.387], [2.019, 9.204, -14.264], [4.935, 5.067, -14.161], [2.264, 3.15, -14.144], [7.478, 7.193, -14.093], [2.207, 6.169, -12.669], [2.14, 0.091, -12.427], [4.689, 8.246, -12.394], [5.183, 1.472, -12.345], [7.083, 10.881, -12.367], [7.623, 4.136, -12.195], [3.859, 3.905, -10.736], [0.162, 8.357, -10.724], [5.94, 6.117, -10.199], [2.844, 9.986, -10.156], [1.278, 2.027, -10.109], [5.452, 10.073, -9.92], [1.516, 5.884, -9.894], [6.679, 2.062, -9.899], [2.032, 12.007, -8.752], [6.092, 4.145, -8.552], [2.205, 8.002, -8.556], [5.984, 7.999, -8.528], [6.041, 0.041, -8.562], [1.846, 3.89, -8.45], [0.055, 11.931, -7.185], [3.992, 0.114, -7.187], [0.069, 8.081, -7.172], [4.008, 3.983, -7.162], [4.074, 7.991, -7.007], [7.962, 4.042, -6.973], [4.012, 2.029, -5.676], [4.011, 5.96, -5.671], [4.012, 10.104, -5.72], [-0.006, 1.928, -5.704], [0.01, 6.096, -5.676], [0.007, 10.018, -5.672], [6.02, 10.033, -4.257], [6.02, 2.007, -4.257], [6.02, 6.02, -4.257], [2.007, 10.033, -4.257], [2.007, 2.007, -4.257], [2.007, 6.02, -4.257], [6.02, 12.04, -2.838], [6.02, 4.013, -2.838], [6.02, 8.027, -2.838], [2.007, 12.04, -2.838], [2.007, 4.013, -2.838], [2.007, 8.027, -2.838], [0.0, 8.027, -1.419], [0.0, 0.0, -1.419], [0.0, 4.013, -1.419], [4.013, 8.027, -1.419], [4.013, 0.0, -1.419], [4.013, 4.013, -1.419], [0.0, 10.033, 0.0], [0.0, 2.007, 0.0], [0.0, 6.02, 0.0], [4.013, 10.033, 0.0], [4.013, 2.007, 0.0], [4.013, 6.02, 0.0], [2.007, 6.02, 1.419], [2.007, 10.033, 1.419], [2.007, 2.007, 1.419], [6.02, 6.02, 1.419], [6.02, 10.033, 1.419], [6.02, 2.007, 1.419], [2.007, 8.027, 2.838], [2.007, 12.04, 2.838], [2.007, 4.013, 2.838], [6.02, 8.027, 2.838], [6.02, 12.04, 2.838], [6.02, 4.013, 2.838], [4.013, 4.013, 4.257], [4.013, 8.027, 4.257], [4.013, 0.0, 4.257], [8.027, 4.013, 4.257], [8.027, 8.027, 4.257], [8.027, 0.0, 4.257], [4.006, 6.005, 5.686], [4.022, 10.035, 5.676], [3.997, 2.014, 5.698], [8.001, 6.019, 5.689], [8.03, 10.034, 5.667], [8.039, 2.009, 5.69], [2.005, 9.964, 7.086], [6.035, 10.105, 7.095], [6.025, 1.986, 7.094], [1.989, 6.033, 7.099], [5.997, 5.927, 7.139], [1.998, 2.072, 7.166], [5.945, 8.048, 8.391], [2.058, 11.987, 8.435], [1.988, 7.989, 8.586], [6.08, 0.05, 8.595], [1.966, 4.125, 8.621], [6.055, 3.892, 8.616], [7.85, 7.889, 9.874], [3.97, 12.0, 9.952], [4.075, 8.147, 9.971], [0.183, 11.994, 9.98], [4.014, 4.039, 9.991], [0.003, 3.968, 10.182], [7.495, 9.884, 11.31], [4.654, 6.064, 11.323], [3.424, 2.031, 11.345], [7.28, 6.029, 11.532], [0.819, 1.94, 11.572], [3.923, 10.117, 11.613], [1.838, 7.91, 12.152], [6.168, 0.325, 12.159], [5.605, 8.134, 13.616], [5.056, 2.86, 13.774], [3.16, 5.482, 13.771], [0.125, 4.087, 13.843], [2.678, 0.199, 13.82], [0.195, 10.164, 14.076], [5.469, 11.192, 15.517], [0.249, 7.154, 15.567], [2.932, 9.076, 15.581], [0.019, 1.17, 15.678], [5.592, 5.286, 15.798], [2.71, 3.051, 15.867], [0.151, 10.162, 17.524], [2.839, 6.167, 17.53], [5.468, 2.165, 17.525], [2.82, 0.063, 17.422], [5.556, 8.212, 17.409], [0.134, 4.188, 17.591], [2.854, 9.163, 19.289], [5.499, 5.198, 19.377], [0.176, 1.164, 19.28], [0.182, 7.186, 19.392], [2.861, 3.148, 19.389], [5.503, 11.223, 19.304], [5.48, 8.196, 21.141], [0.165, 4.153, 21.145], [2.848, 0.164, 21.14], [0.149, 10.214, 21.084], [2.828, 6.099, 21.259], [5.568, 2.207, 21.27]]}, "structure_relaxed_in_r2scan": {"lattice_angstrom": [[8.027, 0.0, 0.0], [0.0, 12.04, 0.0], [-1.971, -2.008, 37.293]], "species": ["Pb", "Pb", "Pb", "Pb", "Pb", "Pb", "Pb", "La", "La", "Pb", "Pb", "La", "La", "La", "Ge", "Ge", "Ge", "Ge", "Ge", "Ge", "Ge", "Ge", "Ge", "Ge", "Ge", "Ge", "Ge", "Ge", "Ge", "Ge", "Ge", "Ge", "Ge", "Ge", "Ge", "Ge", "Ge", "Ge", "Ge", "Ge", "Ge", "Ge", "Ge", "Ge", "Ge", "Ge", "Ge", "Ge", "Ge", "Ge", "Ge", "Ge", "Ge", "Ge", "Ge", "Ge", "Ge", "Ge", "Ge", "Ge", "Ge", "Ge", "Ge", "Ge", "Ge", "Ge", "Ge", "Ge", "Ge", "Ge", "Ge", "Ge", "Ge", "Ge", "Ge", "Ge", "Ge", "Ge", "Ge", "Ge", "Ge", "Ge", "Ge", "Ge", "Ge", "Ge", "Ge", "Ge", "Ge", "Ge", "Ge", "Ge", "Ge", "Ge", "Ge", "Ge", "Ge", "Ge", "Ge", "Ge", "Ge", "Ge", "Ge", "Ge", "Ge", "Ge", "Ge", "Ge", "Ge", "Ge", "La", "La", "La", "Pb", "Pb", "La", "La", "Pb", "Pb", "Pb", "Pb", "Pb", "Pb", "Pb", "La", "La", "La", "Pb", "Pb", "Pb", "Pb", "Pb", "Pb", "Pb", "Pb", "Pb", "La", "La", "La", "Pb", "Pb", "Pb"], "cartesian_positions_angstrom": [[4.755, 11.161, -14.457], [7.537, 1.209, -14.43], [2.026, 9.215, -14.28], [4.878, 5.11, -14.183], [2.214, 3.172, -14.195], [7.45, 7.197, -14.196], [2.154, 6.207, -12.67], [2.146, 0.124, -12.467], [4.686, 8.252, -12.47], [5.265, 1.483, -12.278], [7.047, 10.884, -12.329], [7.597, 4.136, -12.253], [3.827, 3.944, -10.827], [0.16, 8.299, -10.788], [5.842, 6.141, -10.215], [2.829, 9.998, -10.097], [1.279, 2.029, -10.043], [5.424, 10.042, -9.889], [1.515, 5.865, -9.881], [6.709, 2.035, -9.848], [2.033, 12.01, -8.695], [6.101, 4.151, -8.587], [2.19, 7.992, -8.554], [5.979, 7.984, -8.52], [6.04, 0.01, -8.542], [1.868, 3.891, -8.421], [0.047, 11.936, -7.157], [4.0, 0.096, -7.157], [0.068, 8.068, -7.16], [4.029, 3.985, -7.149], [4.067, 7.999, -7.013], [7.955, 4.046, -6.982], [4.016, 2.022, -5.67], [4.008, 5.973, -5.674], [4.012, 10.093, -5.711], [-0.008, 1.939, -5.705], [0.011, 6.087, -5.671], [0.006, 10.014, -5.665], [6.02, 10.033, -4.257], [6.02, 2.007, -4.257], [6.02, 6.02, -4.257], [2.007, 10.033, -4.257], [2.007, 2.007, -4.257], [2.007, 6.02, -4.257], [6.02, 12.04, -2.838], [6.02, 4.013, -2.838], [6.02, 8.027, -2.838], [2.007, 12.04, -2.838], [2.007, 4.013, -2.838], [2.007, 8.027, -2.838], [0.0, 8.027, -1.419], [0.0, 0.0, -1.419], [0.0, 4.013, -1.419], [4.013, 8.027, -1.419], [4.013, 0.0, -1.419], [4.013, 4.013, -1.419], [0.0, 10.033, 0.0], [0.0, 2.007, 0.0], [0.0, 6.02, 0.0], [4.013, 10.033, 0.0], [4.013, 2.007, 0.0], [4.013, 6.02, 0.0], [2.007, 6.02, 1.419], [2.007, 10.033, 1.419], [2.007, 2.007, 1.419], [6.02, 6.02, 1.419], [6.02, 10.033, 1.419], [6.02, 2.007, 1.419], [2.007, 8.027, 2.838], [2.007, 12.04, 2.838], [2.007, 4.013, 2.838], [6.02, 8.027, 2.838], [6.02, 12.04, 2.838], [6.02, 4.013, 2.838], [4.013, 4.013, 4.257], [4.013, 8.027, 4.257], [4.013, 0.0, 4.257], [8.027, 4.013, 4.257], [8.027, 8.027, 4.257], [8.027, 0.0, 4.257], [4.015, 6.007, 5.68], [4.02, 10.035, 5.679], [4.001, 2.012, 5.692], [8.003, 6.024, 5.692], [8.033, 10.032, 5.661], [8.047, 2.007, 5.685], [2.002, 9.981, 7.088], [6.041, 10.097, 7.086], [6.031, 1.984, 7.081], [2.002, 6.031, 7.087], [5.998, 5.946, 7.142], [2.007, 2.064, 7.154], [5.948, 8.061, 8.404], [2.061, 12.0, 8.439], [2.023, 7.994, 8.565], [6.092, 0.038, 8.577], [1.986, 4.114, 8.586], [6.065, 3.898, 8.585], [7.888, 7.894, 9.842], [3.977, 11.99, 9.94], [4.093, 8.163, 10.005], [0.182, 11.994, 9.975], [4.029, 4.018, 9.965], [0.021, 3.975, 10.125], [7.528, 9.869, 11.301], [4.7, 6.047, 11.265], [3.416, 2.007, 11.308], [7.294, 6.037, 11.469], [0.822, 1.959, 11.519], [3.832, 10.15, 11.636], [1.825, 7.948, 12.24], [6.182, 0.266, 12.212], [5.6, 8.136, 13.675], [5.041, 2.86, 13.732], [3.26, 5.49, 13.697], [0.148, 4.126, 13.886], [2.692, 0.211, 13.89], [0.156, 10.215, 14.082], [5.462, 11.199, 15.613], [0.226, 7.174, 15.608], [2.886, 9.112, 15.597], [0.036, 1.176, 15.694], [5.547, 5.214, 15.84], [2.759, 3.125, 15.871], [0.154, 10.156, 17.606], [2.84, 6.192, 17.573], [5.485, 2.145, 17.584], [2.763, 0.16, 17.442], [5.556, 8.195, 17.376], [0.139, 4.189, 17.587], [2.841, 9.154, 19.34], [5.479, 5.166, 19.366], [0.143, 1.152, 19.325], [0.145, 7.172, 19.372], [2.839, 3.133, 19.361], [5.484, 11.188, 19.332], [5.496, 8.166, 21.105], [0.159, 4.15, 21.092], [2.849, 0.176, 21.126], [0.153, 10.209, 21.117], [2.772, 6.185, 21.265], [5.565, 2.183, 21.324]]}}], "notes_on_the_results": {"notes": ["at electron barriers under 0.28 eV the Fermi level is inside r²SCAN's own conduction band, whose electrons may hold the barrier up", "the search could add or remove atoms at the chemical potentials given, as if from a reservoir, and the interface energy includes what that gained; had the two crystals been their only source, with pure elements left over, the same cells would give 0.82 J/m², or less if those elements reacted in turn"]}, "run_times": ["structure search with the learned potential PET-MAD (142 atoms): 793 s on 16 vCPUs (AMD EPYC).", "r²SCAN relaxation in our DFT code (142 atoms): 143 s on 16 vCPUs (AMD EPYC).", "r²SCAN single point in our DFT code (142 atoms): 935 s on 16 vCPUs (AMD EPYC)."]}